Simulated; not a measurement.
{"material": "amorphous Si₆₁Y₃₉ oxide", "nominal_atomic_percent": {"O": 64.35, "Si": 21.75, "Y": 13.9}, "how_its_cells_were_made": "The learned potential PET-MAD-S 1.6 cooled 6 melts of about 101 atoms (starting temperature 3900 to 4200 K) at 86 to 92 K/ps, with its pressure corrected to DFT's, to 45% of their starting temperature, and then to 300 K in a few ps. VASP, in r²SCAN+rVV10 without spin, then relaxed each glass's atoms and volume at 0 K. Springs kept the hot anions from pairing. So fast a quench leaves more disorder than a real glass has, and the composition may really crystallise or unmix.", "cell": "Number 2 of 6. One cell's values scatter about the glass's.", "atoms_in_the_cell": {"O": 65, "Si": 22, "Y": 14}, "structure": {"method": "A learned potential's quench, last relaxed in r²SCAN+rVV10 by our DFT code.", "cubic_cell_side_angstrom": 11.186, "positions_angstrom": {"O": [[0.34, 5.16, 4.03], [9.34, 6.89, 5.83], [11.06, 2.65, 4.35], [3.2, 7.99, 5.86], [8.36, 3.78, 4.03], [3.42, 0.88, 0.13], [2.45, 1.23, 5.05], [6.93, 3.88, 9.05], [7.08, 4.82, 6.65], [7.24, 5.5, 11.15], [8.48, 6.93, 1.93], [10.95, 7.67, 2.35], [6.53, 10.17, 7.66], [2.61, 0.55, 2.51], [4.53, 11.04, 9.08], [8.21, 1.37, 9.36], [1.98, 4.35, 0.79], [1.63, 10.62, 7.38], [5.69, 3.89, 4.66], [10.35, 10.96, 8.49], [4.61, 8.55, 3.65], [4.81, 4.4, 10.7], [9.34, 9.51, 1.74], [2.43, 5.63, 5.34], [8.25, 2.64, 0.57], [0.34, 0.16, 3.75], [7.22, 6.25, 4.46], [0.62, 7.61, 4.94], [11.18, 3.61, 7.02], [5.0, 6.14, 5.74], [1.41, 10.37, 0.55], [5.08, 7.29, 1.3], [5.72, 4.4, 2.14], [2.63, 3.27, 6.72], [3.89, 9.72, 1.35], [9.0, 0.99, 3.82], [2.45, 9.89, 4.36], [3.72, 2.21, 9.2], [0.24, 6.46, 7.28], [9.95, 4.25, 1.39], [10.74, 2.59, 10.57], [7.94, 0.07, 0.32], [3.58, 3.42, 3.14], [4.73, 10.05, 5.82], [5.79, 6.33, 9.22], [1.6, 4.42, 9.04], [0.31, 6.8, 11.0], [6.39, 9.36, 10.05], [4.51, 8.47, 8.43], [3.41, 6.26, 7.8], [5.98, 1.87, 3.14], [8.71, 8.51, 3.96], [9.03, 8.59, 10.39], [3.31, 6.85, 10.27], [1.24, 1.97, 8.45], [2.24, 6.48, 2.84], [10.52, 1.71, 1.84], [0.68, 8.86, 9.18], [6.14, 2.28, 6.91], [7.0, 8.41, 5.91], [10.65, 9.04, 6.83], [7.06, 10.92, 5.0], [6.45, 9.28, 1.91], [5.92, 1.57, 10.73], [8.63, 2.91, 7.01]], "Si": [[7.12, 3.38, 7.52], [3.75, 9.13, 4.88], [5.43, 9.7, 8.84], [8.04, 7.54, 5.06], [6.25, 5.24, 5.35], [7.54, 1.47, 10.83], [0.33, 9.89, 7.98], [1.42, 3.48, 7.75], [9.44, 8.11, 2.53], [5.18, 3.28, 3.17], [2.78, 10.88, 1.14], [10.86, 7.54, 6.27], [1.94, 0.17, 3.94], [3.52, 6.47, 6.21], [6.17, 4.93, 10.07], [4.95, 8.7, 2.05], [6.37, 9.93, 6.01], [4.5, 1.16, 10.11], [4.3, 6.95, 9.04], [10.51, 1.41, 3.47], [1.41, 6.39, 4.22], [9.92, 2.77, 0.77]], "Y": [[8.37, 10.25, 9.36], [11.05, 8.88, 0.17], [1.99, 3.38, 4.6], [3.01, 1.03, 7.28], [7.8, 10.82, 2.52], [0.43, 5.66, 1.57], [3.87, 5.42, 1.19], [1.3, 6.65, 9.18], [7.24, 7.75, 0.22], [7.87, 4.79, 2.07], [1.94, 2.81, 10.55], [7.28, 2.0, 4.94], [10.15, 1.99, 8.44], [9.85, 4.36, 5.42]]}}, "density": {"method": "The volume that VASP's r²SCAN+rVV10 gave after the learned potential's quench.", "known_error": "It was 4% from the measured density (root mean square) in 45 oxide glasses and dense films.", "g_per_cm3": 3.44}, "thermal_conductivity": {"method": "Calculated by the harmonic theory of Allen and Feldman, in r²SCAN+rVV10 without spin, by our plane-wave PAW DFT code. That relaxed the cell's atoms again at its volume, to 0.003 eV/Å, and found its force constants by perturbation theory, at 500 eV and Γ. They were interpolated to 4×4×4 wavevectors, with the long-ranged forces of the Born charges. A mode's diffusivity sums its couplings to the others by the heat flux, and we gave that sum's delta function a Gaussian's standard deviation of 1.3 meV, which is four spacings of the lower half of the modes. The modes have Bose–Einstein statistics, and the structure is frozen at every temperature. Anharmonicity, the long free paths of sound waves, any electrons' heat and a film's interfaces are left out.", "known_error": "It usually reads low, and it failed its check on films. For about 55 bulk oxide glasses at room temperature, it gave a median 0.8 of the measured value, and 0.65 to 1.1 for eight in ten. About a quarter of those were measured as diffusivities, which we multiplied by our own heat capacities. For 19 oxide and nitride films the median was 0.8 too, but that range was 0.5 to 1.6, and it predicted the changes between one laboratory's films no better than assuming none. In–Zn and In–Ga–Zn oxides read 0.45 to 0.75, and no oxide of Hf or Zr could be checked. Other temperatures are nearly unchecked, and the cold values can be much lower still, as Si₃N₄'s was at 100 K.", "at_300_k_w_per_m_k": 0.743, "along_x_y_and_z_at_300_k_w_per_m_k": [0.78, 0.69, 0.758], "by_temperature_w_per_m_k": {"100 K": 0.401, "150 K": 0.537, "200 K": 0.63, "250 K": 0.695, "300 K": 0.743, "400 K": 0.807, "500 K": 0.847, "600 K": 0.872}}, "dielectric_response": {"method": "Perturbation theory in r²SCAN+rVV10 by our DFT code, on a shifted 2×2×2 mesh, with the ions' part from the harmonic modes at Γ. One soft mode can dominate that part in a cell.", "known_error": "These weren't themselves checked against measurements. In 356 oxide cells both constants were a median 2% above those of a method in VASP, whose static constant erred by about 25% against measured oxides. That one was 1.6 to 1.8 times too high for five of nine films with much La or Zr, and only 0.4 to 0.6 of the four highest measured constants, those of Nb₂O₅, SrTa₂O₆, LaLuO₃ and a bismuth borate.", "electronic_dielectric_constant": 2.81, "static_dielectric_constant": 8.05, "mean_born_charges_e": {"O": -1.87, "Si": 3.25, "Y": 3.59}}, "run_times": ["r²SCAN+rVV10 relaxation, perturbation theory with a field and Allen–Feldman sums in our DFT code (101 atoms): 434 s on 16 vCPUs (AMD EPYC)."]}